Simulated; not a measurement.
{"formula": "Hf3Pd2ZnAl3", "space_group": "P-62m", "property": "relaxed structure and formation energy", "method": {"name": "r²SCAN", "program": "dft", "known_error": "On alloys and other crystals with few anions or none in our tests, it missed measured formation enthalpies by 0.05 eV per atom and volumes by 1.5% on average. Its competing phases and elements may have used any of our builds. Put on one zero, their energies agreed within 0.13 meV per atom in nine of ten, but about one magnetic run in fifty ended in another state."}, "notes": ["DFT took every step of the relaxation. No distortion of lower symmetry was looked for, except any that an order of spins or orbitals brings, so the crystal may be unstable against one.", "The values with spin–orbit coupling rest on a further run, with no atom moved. All the others leave it out.", "The hull is built from a list of measured and predicted phases of these elements, in the same method. Most of those were relaxed by a learned potential and then loosely by DFT, which in a few left the potential's cell as it was.", "In our tests the cohesive energies of 22 transition metals missed by 0.4 eV per atom on average, and a compound carries its elements' errors in proportion.", "The states at the Fermi level are averaged over about 0.1 eV.", "Our list of phases has no other structure of this formula, so none was compared."], "caution": "Some of these results are doubtful; see the notes after them.", "values": {"formation_energy_eV_per_atom": -0.571, "energy_above_hull_meV_per_atom": 90, "cohesive_energy_eV_per_atom": 4.96, "band_gap_eV": 0.0, "states_at_fermi_level_per_eV_per_atom": 0.44, "unenhanced_sommerfeld_coefficient_mJ_per_K2_per_mol_of_atoms": 1.03, "density_g_per_cm3": 9.55, "volume_Å3_per_atom": 17.28, "magnetic_order": "none", "formation_energy_with_spin_orbit_eV_per_atom": -0.571, "band_gap_with_spin_orbit_eV": 0.0, "states_at_fermi_level_with_spin_orbit_per_eV_per_atom": 0.44, "dimensions_of_bonding": 3, "is_polar": false, "nearest_neighbours_Å": {"Zn–Al": 2.55, "Pd–Al": 2.65, "Hf–Zn": 2.81}, "neighbours": {"Hf": "1 Zn at 2.81 Å, 4 Pd at 2.81 Å, 6 Al (2 at 3.03 and 4 at 3.08 Å) and 6 Hf (4 at 3.66 and 2 at 3.72 Å)", "Pd": "3 Al at 2.65 Å and 6 Hf at 2.81 Å", "Zn": "6 Al at 2.55 Å and 3 Hf at 2.81 Å", "Al": "2 Zn at 2.55 Å, 2 Pd at 2.65 Å, 2 Al at 3.02 Å and 6 Hf (2 at 3.03 and 4 at 3.08 Å)"}, "shortest_distances_of_other_pairs_Å": {"Pd–Pd": 3.72, "Zn–Zn": 3.72}, "lowest_mixture_of_other_formulas": [{"formula": "HfPdAl", "space_group": "P-62c", "share_of_atoms": 0.5, "formation_energy_eV_per_atom": -0.77, "structure_is_by_analogy": true}, {"formula": "Hf2PdAl3", "space_group": "P6_3/mmc", "share_of_atoms": 0.333, "formation_energy_eV_per_atom": -0.683, "structure_is_from": "the Materials Project"}, {"formula": "HfZn2", "space_group": "Fd-3m", "share_of_atoms": 0.167, "formation_energy_eV_per_atom": -0.288, "structure_is_from": "the Materials Project"}], "energy_above_that_mixture_meV_per_atom": 90, "lower_form_from_a_second_start": {"space_group": "P-62m", "cell": {"a": 7.35, "c": 3.302}, "sites": [["Hf", "3f", 0.3823, 0, 0], ["Pd", "2d", "1/3", "2/3", 0.5], ["Zn", "1a", 0, 0, 0], ["Al", "3g", 0.7244, 0, 0.5]]}}, "structure": {"cell": {"a": 6.949, "c": 3.718}, "sites": [["Hf", "3f", 0.4047, 0, 0], ["Pd", "2d", "1/3", "2/3", 0.5], ["Zn", "1a", 0, 0, 0], ["Al", "3g", 0.7493, 0, 0.5]], "relaxed_in": "r²SCAN", "before_relaxation": {"source": "a calculated one from the Alexandria database", "space_group": "P-62m", "cell": {"a": 6.999, "c": 3.725}, "sites": [["Hf", "3f", 0.4034, 0, 0], ["Pd", "2d", "1/3", "2/3", 0.5], ["Zn", "1a", 0, 0, 0], ["Al", "3g", 0.7473, 0, 0.5]]}}, "notes_on_the_results": {"notes": ["Started from a learned potential's guess instead, DFT relaxes the crystal into another form, with space group P-62m and 17.17 Å³ per atom, which is 8 meV per atom lower, and which the energy above the hull doesn't count.", "Neighbours in that form: Hf has 1 Zn at 2.81 Å, 4 Pd at 2.82 Å, 6 Al at 3.01 Å and 2 Hf at 3.30 Å. Pd has 3 Al at 2.69 Å, 6 Hf at 2.82 Å and 2 Pd at 3.30 Å. Zn has 6 Al at 2.61 Å and 3 Hf at 2.81 Å. Al has 2 Zn at 2.61 Å, 2 Pd at 2.69 Å, 6 Hf at 3.01 Å and 2 Al at 3.30 Å. The shortest Zn–Zn distance is 3.30 Å.", "The other values and the later notes are of the crystal, and not of that form.", "The formation energy is relative to hcp Hf, fcc Pd (ferromagnetic in r²SCAN, unlike the real metal; the moments lower that metal by about 10 meV per Pd atom), hcp Zn and fcc Al.", "No lower state came from starting with parallel spins."]}, "run_times": {"relaxation_and_ground_state": ["The learned potential PET-MAD, first guess at the structure, which DFT may not use (9 atoms): 12 s on 4 vCPUs (Intel Xeon).", "r²SCAN single point, 16 runs: from 8 s (9 atoms, 275 k-points, light settings) to 42 s (18 atoms, 150 k-points, spin-polarised, light settings) on 4 vCPUs, summing to 4.5 min.", "r²SCAN single point, 3 runs (18 atoms, spin-polarised, light settings): from 23 s (216 k-points) to 38 s (198 k-points) on 16 vCPUs (AMD EPYC), summing to 90 s.", "r²SCAN relaxation, 3 runs (9 atoms): from 10 s (112 k-points, 5 steps) to 31 s (275 k-points, 6 steps) on 4 vCPUs, summing to 69 s.", "r²SCAN relaxation (9 atoms, 735 k-points, 5 steps): 13 s on 16 vCPUs (AMD EPYC).", "r²SCAN single point with band energies (9 atoms, 396 k-points, bands at 148 k-points): 13 s on 16 vCPUs (AMD EPYC).", "r²SCAN single point with density of states (9 atoms, 200 k-points, 1,600-point k-mesh for the density of states): 23 s on 4 vCPUs (Intel Xeon).", "r²SCAN+SOC single point with density of states (9 atoms, 200 k-points, 1,600-point k-mesh for the density of states): 22 s on 16 vCPUs (AMD EPYC).", "Together these used 62 vCPU-minutes."]}}